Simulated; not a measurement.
{"formula": "Ba2PtSb3", "space_group": "Fmmm", "property": "electric field gradients and quadrupole couplings", "method": {"name": "r²SCAN+rVV10", "program": "dft", "known_error": "These runs use's own PAW data, which differ from the ground state's."}, "notes": ["The gradients are for atoms at rest. Vzz is the tensor's principal value of largest size. A coupling is the size of eQVzz/h, for the isotope's tabulated quadrupole moment Q (Stone, IAEA, INDC(NDS)-0833, 2021). A site's number counts its element's sites in the structure's order.", "Spin–orbit coupling is left out, which can move the gradients at and beside Pt and Sb. In our tests it moved some heavy elements' by next to nothing, and Bi's in Bi₂Se₃ by over half.", "We haven't compared a gradient at Pt with measurement, so the known error doesn't cover it."], "caution": "Some of these results are doubtful; see the notes after them.", "structure": {"cell": {"a": 9.684, "b": 10.119, "c": 15.991}, "sites": [["Ba", "8f", 0.25, 0.25, 0.25], ["Ba", "8g", 0.2396, 0, 0], ["Pt", "8i", 0, 0, 0.3242], ["Sb", "8i", 0, 0, 0.1632], ["Sb", "16m", 0, 0.217, 0.4119]], "relaxed_in": "r²SCAN+rVV10", "starting_structure": "a calculated one from the Alexandria database"}, "values": {"sites": {"Ba1": {"Vzz_1e21_V_per_m2": -1.4, "asymmetry": 0.55, "isotope": "137Ba", "quadrupole_coupling_size_MHz": 7.99, "highest_NQR_line_MHz": 4.19}, "Ba2": {"Vzz_1e21_V_per_m2": 5.09, "asymmetry": 0.67, "isotope": "137Ba", "quadrupole_coupling_size_MHz": 29.1, "highest_NQR_line_MHz": 15.6}, "Pt": {"Vzz_1e21_V_per_m2": -19.3, "asymmetry": 0.74, "Vzz_axis": "along c (towards a neighbouring Sb)"}, "Sb1": {"Vzz_1e21_V_per_m2": 48.8, "asymmetry": 0.2, "isotope": "121Sb", "quadrupole_coupling_size_MHz": 641, "highest_NQR_line_MHz": 191}, "Sb2": {"Vzz_1e21_V_per_m2": -24.0, "asymmetry": 0.91, "isotope": "121Sb", "quadrupole_coupling_size_MHz": 315, "highest_NQR_line_MHz": 84.5}}}, "ground_state": {"method": "r²SCAN+rVV10", "program": "dft", "energy_above_hull_meV_per_atom": 101, "magnetic_order": "none"}, "notes_on_the_results": {"notes": ["By Löwdin's projections in the DFT code, Pt's d orbitals hold 9.18 electrons, and dxy + dx²−y² − (dxz + dyz)/2 − dz² is +0.11, with z along the axis of Vzz. These counts move charge from anions to cations, so they compare only between sites with like neighbours, and to about 0.03 electron. A positive imbalance makes Vzz more positive, but uneven p orbitals, which aren't counted, often outweigh it.", "The gradient at Pt is what is left of large parts that cancel.", "At Ba1, Ba2, Sb1 and Sb2, a coarser mesh of k-points may change the gradient by up to a quarter, or by 0.04 × 10²¹ V/m² where it is small.", "Where the asymmetry is near 1, Vzz's sign and axis say little."]}, "run_times": {"this_property": ["r²SCAN+rVV10 single point with electric field gradients (12 atoms, 512 k-points): 4.5 min on 4 vCPUs (Intel Xeon).", "r²SCAN+rVV10 single point with electric field gradients on a coarser k-mesh as a check (12 atoms, 245 k-points): 77 s on 4 vCPUs (Intel Xeon).", "r²SCAN+rVV10 single point (12 atoms, 245 k-points): 13 s on 16 vCPUs (AMD EPYC).", "Together these used 26 vCPU-minutes."]}}